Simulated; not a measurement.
{"formula": "AgCd2GaS4", "space_group": "Pmn2_1", "property": "relaxed structure and ground state", "method": {"name": "RPBE", "program": "dft", "in_general": "The crystal is relaxed with density functional theory in a plane-wave PAW code, using RPBE, a GGA functional, with spin. DFT starts from a learned potential's guess (PET-MAD or PET-OMat) where that lies near the starting structure, and from the starting structure too where the guess goes far. A few collinear magnetic orders are tried wherever a moment survives, and the relaxation keeps the starting symmetry unless such an order lowers it. All this is at 0 K, for perfectly ordered crystals, without zero-point energy, spin–orbit coupling, a Hubbard U or long-range dispersion forces."}, "structure": {"cell": {"a": 8.367, "b": 7.095, "c": 6.777}, "sites": [["Ag", "2a", 0, 0.1565, 0], ["Cd", "4b", 0.2473, 0.3251, 0.4978], ["Ga", "2a", 0, 0.8223, 0.5009], ["S", "2a", 0, 0.1337, 0.6132], ["S", "2a", 0, 0.8188, 0.1565], ["S", "4b", 0.2319, 0.6751, 0.614]], "relaxed_in": "RPBE", "starting_structure": "a measured one from the Crystallography Open Database", "before_relaxation": {"space_group": "Pmn2_1", "cell": {"a": 8.139, "b": 6.939, "c": 6.601}, "sites": [["Ag", "2a", 0, 0.161, 0], ["Cd", "4b", 0.2477, 0.3264, 0.4972], ["Ga", "2a", 0, 0.8257, 0.5002], ["S", "2a", 0, 0.1394, 0.6132], ["S", "2a", 0, 0.8222, 0.1461], ["S", "4b", 0.2357, 0.6725, 0.6132]]}}, "values": {"volume_Å3_per_atom": 25.15, "density_g_per_cm3": 4.38, "formation_energy_eV_per_atom": -0.567, "band_gap_eV": 1.1, "least_direct_gap_eV": 1.1, "magnetic_order": "none"}, "measured": ["Measured at an unlisted temperature: a = 8.139 Å, b = 6.939 Å and c = 6.601 Å (Pervukhina et al., Acta Crystallographica E, 2005; COD 2205826). The relaxed volume is 7.9% larger. In the measured cell, the relaxed fractional coordinates put every atom within 0.07 Å of its measured place."], "notes_on_the_results": {"notes": ["Relaxed AgCd₂GaS₄: space group Pmn2_1, 16 atoms in the primitive cell, 25.15 Å³ per atom, 4.38 g/cm³", "Neighbours: Ag has 4 S (1 at 2.62, 1 at 2.63 and 2 at 2.66 Å) [AgS₄ tetrahedron, angles 107 to 115°]. Cd has 4 S (1 at 2.58, 1 at 2.60 and 2 at 2.61 Å) [CdS₄ tetrahedron]. Ga has 4 S (3 at 2.33 and 1 at 2.34 Å) [GaS₄ tetrahedron]. S1 has 1 Ga at 2.34 Å, 2 Cd at 2.60 Å and 1 Ag at 2.63 Å. S2 has 1 Ga at 2.33 Å, 2 Cd at 2.58 Å and 1 Ag at 2.62 Å. S3 has 1 Ga at 2.33 Å, 2 Cd at 2.61 Å and 1 Ag at 2.66 Å.", "Formation energy: −0.567 eV per atom, from fcc Ag (space group Fm-3m), hcp Cd (space group P6_3/mmc), α-Ga (space group Cmce) and orthorhombic S₈ (space group Fddd).", "Magnetism: no moments survive from a start with parallel spins.", "Band gap (RPBE): 1.10 eV, direct, at Γ."]}, "run_times": {"this_calculation": ["RPBE single point, 2 runs (16 atoms): 37 s (36 k-points, spin-polarised) and 38 s (96 k-points) on 4 vCPUs (Intel Xeon).", "RPBE relaxation (16 atoms, 36 k-points, 6 steps): 38 s on 4 vCPUs (Intel Xeon).", "RPBE single point with band energies (16 atoms, 36 k-points, bands at 72 k-points): 13 s on 16 vCPUs (AMD EPYC).", "RPBE single point with band energies, 3 runs (16 atoms, 36 k-points): from 11 s to 19 s (both of those: bands at 6 k-points) on 4 vCPUs (AMD EPYC), summing to 48 s.", "Together these used 14 vCPU-minutes."]}}